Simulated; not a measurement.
{"formula": "HgBeTe2", "space_group": "I-42d", "property": "point defect", "of": {"defect": "Hg on Te's site"}, "method": {"name": "r²SCAN+rVV10 supercell at one k-point, searched from several starting structures in PBEsol, corrected for its size, and set against HSE06's band edges", "program": "VASP 6.6.1, with our DFT code for the band edges and the permittivity, and pydefect 0.10.1 for the correction", "known_error": "This sort of defect wasn't checked systematically, but donors' levels deeper than 0.1 eV were 0.4 eV from measured ones on average, and anion vacancies' 0.6 eV; formation energies were 0.5 eV off for Schottky and Frenkel pairs, nearly all in halides, and a like calculation of neutral oxygen vacancies was 0.8 eV off."}, "notes": ["Charges from +2 to −4 were calculated, in a supercell of 48 atoms whose images lie 11.3 Å apart. There, at one mean-value k-point, away from Γ, VASP relaxed 23 defect structures with PBEsol, and then, with r²SCAN+rVV10, the best at each charge that the defect held. A relaxation stops, often at its first step in the second functional, once it is predicted to gain under 4 meV more in the first or 8 meV in the second, and that gain is counted. One that runs out of steps may have up to 50 meV left. The size correction (after Kumagai and Oba) uses a static permittivity of 14.5 to 15.0 by axis.", "Only the nearest neighbours are listed, so longer bonds may be left out.", "The remaining notes are on the crystal's structure and ground state.", "The gap in r²SCAN+rVV10 is typically 20 to 30% too narrow, by our tests.", "With spin–orbit coupling a gap in r²SCAN+rVV10 is usually too narrow, so it needn't be nearer the real one than the gap without."], "caution": "Some of these results are doubtful; see the notes after them.", "values": {"host_band_gap_eV": 1.91, "stable_charges": [2, 0, -2], "further_charges_may_be_stable": true, "transition_levels": [{"charges": "+2/0", "above_valence_band_eV": 0.67, "below_conduction_band_eV": 1.23}, {"charges": "0/-2", "above_valence_band_eV": 1.32, "below_conduction_band_eV": 0.59}], "formation_energy_with_fermi_level_at_valence_band_top_eV": {"+2": 0.46, "+1": 1.29, "0": 1.81, "-1": 3.16, "-2": 4.44, "-3": 6.92}, "formation_energy_with_fermi_level_in_mid_gap_eV": 1.81, "growth_for_these_energies": {"favours_the_defect": "most", "chemical_potentials_from_elements_at_0_K_eV": {"Hg": 0.0, "Te": -0.32}, "in_equilibrium_with": ["the phases into which the crystal would decompose, in its place", "elemental Hg", "solid HgTe from the Materials Project"]}, "opposite_growth": {"chemical_potentials_from_elements_at_0_K_eV": {"Hg": -0.32, "Te": 0.0}, "in_equilibrium_with": ["the phases into which the crystal would decompose, in its place", "elemental Te", "solid HgTe from the Materials Project"], "adds_to_formation_energy_eV": 0.64}, "capture_of_a_carrier": {"charge_before": 2, "captures": "electron", "zero_phonon_line_eV": 1.08, "relaxation_energy_eV": 0.41, "mean_phonon_energy_meV": 21, "huang_rhys_factor": null, "classical_barrier_to_nonradiative_capture_eV": 0.28, "emission_peak_if_radiative_eV": 0.67, "emission_width_at_300_K_eV": 0.35}}, "structure": {"cell": {"a": 6.127, "c": 11.804}, "sites": [["Hg", "4a", 0, 0, 0], ["Be", "4b", 0, 0, 0.5], ["Te", "8d", 0.3021, 0.25, 0.125]], "relaxed_in": "r²SCAN+rVV10", "starting_structure": "a calculated one from the Alexandria database"}, "ground_state": {"method": "r²SCAN+rVV10", "program": "our DFT code", "energy_above_hull_meV_per_atom": 13, "magnetic_order": "none"}, "notes_on_the_results": {"notes": ["Aligned by the mean electrostatic potential, HSE06's valence-band top lies 0.24 eV below r²SCAN+rVV10's, and its conduction-band bottom 0.22 eV above r²SCAN+rVV10's, whose gap is 1.44 eV with the supercell's settings. These values leave out spin–orbit coupling, which narrows the ground state's gap by 0.27 eV. Unless it is said below, a deep level stays put while those edges move, so its depth changes by that edge's shift.", "The level (+2/0) takes more than one electron at once (negative U), and there the charge +1 lies 0.16 eV higher. The level (0/−2) takes more than one electron at once, but there the charge −1 lies 0.04 eV higher, so near that a negative U isn't shown.", "At a charge of −2, it has 1 Be at 2.25 Å and 2 Hg at 2.69 to 2.84 Å, where Te had 2 Be at 2.45 Å and 2 Hg at 2.82 Å (of which 1 Be is now 2.92 Å away), and lies 0.9 Å off the site, and one Hg atom has moved 1.7 Å off its site. At a charge of 0, it has 1 Be at 2.42 Å and 2 Hg at 2.85 to 2.97 Å, where Te had 2 Be at 2.45 Å and 2 Hg at 2.82 Å (of which 1 Be is now 3.00 Å away), and lies 0.9 Å off the site, and one Hg atom has moved 1.7 Å off its site. At a charge of +2, it has 2 Be at 2.69 to 2.75 Å and 2 Hg at 3.23 to 3.30 Å, where Te had 2 Be at 2.45 Å and 2 Hg at 2.82 Å.", "These energies put the crystal 13 meV per atom above its competing phases of other formulas, which is within the functional's error, so it is taken as level with them, which narrows the chemical potentials' range or fixes them.", "At a charge of +2 the defect can capture an electron from the conduction-band bottom, which frees 1.08 eV. The atoms then move, by 9.3 amu^½ Å in mass-weighted distance, and give 0.41 eV to phonons, so the emission peaks at 0.67 eV. Of that relaxation, 0.07 eV is the correction for the cell's size, mostly for the ions' polarisation beyond it. The motion and its forces are only those within the cell. By the forces that set off that motion, the phonons' mean energy is 21 meV, and so the Huang–Rhys factor is 19. That makes the band 0.22 eV wide at half its height in the cold, and 0.35 eV at 300 K. The two states' parabolas cross 0.28 eV up, which is the classical barrier to capture without light. Any error in HSE06's gap passes into these energies. This capture is at the level (+2/+1), 0.83 eV above the valence-band top and 1.08 eV below the conduction-band bottom. That isn't among the levels above, since the state at a charge of +1 misses being stable by 0.16 eV where it comes nearest. In that state, with one unpaired electron and 53% of the atoms' spin on two Hg and one Te, it has 2 Be at 2.56 to 2.65 Å and 2 Hg at 2.82 to 3.30 Å, where Te had 2 Be at 2.45 Å and 2 Hg at 2.82 Å. Stiff modes rule the phonons' mean energy, and far softer ones the atoms' motion, so that Huang–Rhys factor can't be trusted. In our tests in GaN, this method's emission peaks were 0.15 to 0.9 eV too low.", "With the Fermi level at the valence-band top, the formation energy is 9.65 eV at a charge of −4. By these runs that charge is never stable, and in a larger cell the defect may not keep it."]}, "run_times": {"this_property": ["Our DFT code, r²SCAN single point, 2 runs (8 atoms): 9 s (75 k-points) and 15 s (200 k-points) on 4 vCPUs (AMD EPYC).", "Our DFT code, r²SCAN single point with band energies, 3 runs (8 atoms): from 8 s (5×5×5 k-mesh, bands at 4 k-points) to 14 s (75 k-points, bands at 19 k-points) on 4 vCPUs (AMD EPYC), summing to 36 s.", "Our DFT code, HSE06 single point with band energies (8 atoms, 75 k-points, bands at 3 k-points): 49 s on 16 vCPUs (AMD EPYC).", "Our DFT code, r²SCAN DFPT Γ-point phonons, permittivity and Born charges with their ground state (8 atoms, 5×5×5 k-mesh, 7×7×7 k-mesh for the density and further k-points of its own for the field's response): 84 s on 16 vCPUs (AMD EPYC).", "pydefect, finite-size charge corrections, 28 runs: 2 to 3 s each on 4 vCPUs, summing to 59 s.", "Its runs, timed or not, include those on the perfect crystal, and any on an element, but not those behind its hull of competing phases."]}}